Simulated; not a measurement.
{"title": "Cl* + H* → HCl(g), at the two atoms of one dimer (Si–Cl and Si–H) on Si(001)-2×1, with one Ga atom just under the site", "sort": "recombinative desorption", "process": "epitaxy on Si from the vapour, or its doping, pretreatment or contamination", "equation": "Cl* + H* → HCl(g)", "surface": "Si(001)-2×1, with one Ga atom just under the site: rows of dimers, eight to a cell. It is clean but for the reacting site. The site is the two atoms of one dimer (Si and Si), of which the first bears Cl and the second H. In the equation, * marks a group on the surface.", "series": [{"series": "recombinative desorption, as a guest atom changes (reaction: Cl* + H* → HCl(g); crystal: Si; face: (001)-2×1; cover of the other sites: none; at the two atoms of one dimer (Si–Cl and Si–H))", "what_changes": "a guest atom", "here": "with one Ga atom just under the site"}, {"series": "recombinative desorption, as the reaction changes (crystal: Si; face: (001)-2×1; cover of the other sites: none; site: the two atoms of one dimer; a guest atom: with one Ga atom just under the site)", "what_changes": "the reaction", "here": "Cl* + H* → HCl(g), at the two atoms of one dimer (Si–Cl and Si–H)"}, {"series": "recombinative desorption, as the cover of the other sites changes (reaction: Cl* + H* → HCl(g); crystal: Si; face: (001)-2×1; a guest atom: with one Ga atom just under the site; at the two atoms of one dimer (Si–Cl and Si–H))", "what_changes": "the cover of the other sites", "here": "none"}, {"series": "recombinative desorption, as the site changes (reaction: Cl* + H* → HCl(g); crystal: Si; face: (001)-2×1; cover of the other sites: none; a guest atom: with one Ga atom just under the site)", "what_changes": "the site", "here": "at the two atoms of one dimer (Si–Cl and Si–H)"}], "method": {"slab": "The slab has 7 atomic layers, and was built at the bulk's r²SCAN+rVV10 lattice constants. Its lowest two layers are held, as is the underside's ending of H. The top's reconstruction and cover were chosen, and weren't tested against others. For this record DFT relaxed all but the 64 held atoms of the slab's 146 (GaSi₁₁₁H₃₃Cl), in a periodic cell of 15.37 by 15.37 Å at 90° (2.36 nm²) that is 25 Å high.", "dft": "Plane-wave PAW DFT in our DFT code, with a cutoff of 510 eV (around which the plane waves fade out), the single k-point (0.25, 0.25), Gaussian smearing of 0.02 eV and a dipole correction. Each gas is one molecule in a box, at the same cutoff. Structures were converged on r²SCAN+rVV10's own forces, to 0.03 eV/Å unless a doubt says otherwise, by our optimiser, in which a learned potential only chooses the next point. Each energy is then a single point with a search for lower electronic states, magnetic ones included. The values in HSE06-D3(BJ), rev-vdW-DF2 and RPBE are such single points on r²SCAN+rVV10's structures, and not those methods' own minima or saddles. RPBE has no dispersion term, so can put a state that dispersion binds, as it does a large adsorbed molecule, far too high.", "search": "Paths were searched with the potential PET-MAD (PET-MAD-S 1.6, learned from r²SCAN without spin), with D3(BJ) added. From 3 choices of reacting atoms it relaxed 95 poses with the bonds half made, tried to climb from 3 of them to saddles, and drove the bonds from 10 other starts, and found 10 paths, repeats included. 2 of the lowest paths were then tried in DFT. The record gives one that runs downhill from the gas if there is one, and otherwise the lowest, preferring those without side reactions. A lower path, or another reaction altogether, may exist.", "zero_point_terms": "They are harmonic, from the vibrations of 8 atoms at and around the reacting bonds, with all the others held. Each is for r²SCAN+rVV10's own states, and needn't suit a method whose value is between others.", "warnings": "The optimiser's points go through the program's interface for dynamics, which can warn of a trajectory's energy whenever the search jumps to an unrelated structure. A real change of electronic state at a given structure shows against its single point, and is then listed as a doubt."}, "known_errors": ["This sort of step missed our check against measurements. Against 6 measured barriers to the desorption of H₂ from Si, Ge and diamond, and of HCl and HBr from Ge, with zero-point terms added and the lowest of our mechanisms for each, r²SCAN+rVV10 was off by 0.33 eV on average (15% of their mean size), and too high in 4. On the same structures the error was 0.34 eV (15%) in HSE06-D3(BJ), 0.43 eV (19%) in rev-vdW-DF2, 0.49 eV (21%) in RPBE. Of 8 differences over 0.3 eV between those cases, r²SCAN+rVV10 had the right sign in 8, and was off by 0.63 eV (39%) on average. Most of the references rest on desorption peaks with an assumed prefactor, and are uncertain by about 15%. The largest misses, on diamond, are each for one mechanism. ", "In 94 random steps of this kind, a second search with two to four times the tries found a path more than 0.1 eV lower, or one with no barrier, in 6, where barriers averaged 1.0 eV. Six slower ones hadn't ended, and neither search can find a mechanism that wasn't among its routes.", "On our structures, mostly of non-metals, VASP's single points repeated 133 of r²SCAN+rVV10's barriers to 0.008 eV on average (1% of their mean size), and 159 reaction energies to 0.012 eV (1%). A finer k-mesh moved such values by under 0.01 eV on average (under 1%), and by 0.17 eV at most.", "Energies are electronic ones, extrapolated to no smearing, with no zero-point, thermal or entropy terms and no spin–orbit coupling. They hold for this slab and coverage, and the slab's size wasn't varied for this case."], "doubts": ["Some of these results are doubtful; see the notes after them."], "reacting_bonds": {"site_and_mechanism": "the two groups join and leave", "bonds_to_form": ["Cl146–H145"], "bonds_to_break": ["Si12–H145"], "bonds_free_to_break_or_stay": ["Si11–Cl146"]}, "outcome": "No saddle was found. The atoms were dragged into the product's bonding, and fell out of it when they were let go. So as far as it was followed, the step needs only the rise to the products apart. The rest of the way to the gas wasn't calculated.", "values": [{"quantity": "rise with no saddle", "definition": "The energy of the products apart less that of the surface before the step. r²SCAN+rVV10 found no saddle on the way. The other methods didn't test for one.", "eV": {"r²SCAN+rVV10": 2.82, "HSE06-D3(BJ)": 2.76, "rev-vdW-DF2": 2.55, "RPBE": 2.27}, "agreement": "The slab's 3 methods with dispersion span 0.27 eV, or 10% of r²SCAN+rVV10's value.", "zero_point_term_to_add_eV": {"r²SCAN+rVV10": -0.08}}, {"quantity": "reaction energy", "definition": "The energy of the products apart less that of the surface before the step. It's negative where the step releases energy. The surface after is the lowest of 3 relaxed forms.", "eV": {"r²SCAN+rVV10": 2.82, "HSE06-D3(BJ)": 2.76, "rev-vdW-DF2": 2.55, "RPBE": 2.27}, "agreement": "The slab's 3 methods with dispersion agree on the sign, and span 0.27 eV, or 10% of r²SCAN+rVV10's value. RPBE, without dispersion, has the same sign as r²SCAN+rVV10.", "zero_point_term_to_add_eV": {"r²SCAN+rVV10": -0.08}}], "notes": ["HSE06-D3(BJ)'s values are less sure, since the program warned of the surface before the step and the surface after the step (dispersion reference change)."], "states": {"about": "All of these are r²SCAN+rVV10's, unless a key names another method. An atom's number is its place in the cell, and a bonded neighbour is any atom within about 1.3 times the sum of the covalent radii, which at a saddle can be a mere contact. Energies count from the surface before the step, with any arriving gas far away. Stiff vibrations are the harmonic ones above 1300 cm⁻¹, of the atoms around the reacting bonds alone. Bader's charges are left out where their basins were doubtful, and on a slab with covalent bonds between like atoms, where their signs can mislead. Löwdin's are on another scale, and are too positive by the electrons that their orbitals miss, as their mean shows. Atoms' moments are Hirshfeld's. A slab's gap and edges are those of the whole thin slab at its k-points, surface states and underside included, so they aren't the material's own. Those points omit Γ, so they can overstate even the slab's gap, and serve only to compare states. Where a molecule has no bound empty level, its LUMO is a state of its box. The dipole is the whole cell's, and is positive where its positive end is on top.", "in_order": [{"state": "the surface before the step", "is": "a minimum", "energy_eV": 0.0, "lengths_Å": {"Cl146–H145": 3.68, "Si12–H145": 1.49, "Si11–Cl146": 2.08}, "stiff_vibrations_per_cm": [2169], "bonded_neighbours_Å": {"Si11": "Cl146 2.08, Si27 2.35, Si12 2.40, Ga23 2.38", "Si12": "H145 1.49, Si28 2.35, Si24 2.36, Si11 2.40", "H145": "Si12 1.49", "Cl146": "Si11 2.08"}, "loewdin_charges_e": {"Si11": 0.38, "Si12": 0.15, "H145": -0.03, "Cl146": -0.24, "mean of all atoms": 0.04}, "moments_muB": {"cell": 1.0, "Si8": 0.52}, "gap_eV": {"r²SCAN+rVV10": 0.64, "HSE06-D3(BJ)": 0.96}, "band_edges_from_the_vacuum_eV": {"r²SCAN+rVV10": {"highest_filled": -5.37, "lowest_empty": -4.73}, "HSE06-D3(BJ)": {"highest_filled": -5.54, "lowest_empty": -4.57}}, "dipole_e_Å": -0.33}, {"state": "the path's start", "is": "a minimum", "energy_eV": 0.0, "lengths_Å": {"Cl146–H145": 3.68, "Si12–H145": 1.49, "Si11–Cl146": 2.08}}, {"state": "the path's end", "is": "no minimum, but the point to which the atoms were dragged", "energy_eV": 2.74, "lengths_Å": {"Cl146–H145": 1.28, "Si12–H145": 3.45, "Si11–Cl146": 4.36}}, {"state": "the surface after the step", "is": "a minimum", "bonded_neighbours_Å": {"Si11": "Si12 2.31, Si27 2.33, Ga23 2.32", "Si12": "Si11 2.31, Si28 2.34, Si24 2.34"}, "loewdin_charges_e": {"Si11": 0.21, "Si12": 0.04, "mean of all atoms": 0.04}, "moments_muB": {"cell": 1.0, "Si12": 0.47}, "gap_eV": {"r²SCAN+rVV10": 0.53, "HSE06-D3(BJ)": 0.86}, "band_edges_from_the_vacuum_eV": {"r²SCAN+rVV10": {"highest_filled": -5.19, "lowest_empty": -4.67}, "HSE06-D3(BJ)": {"highest_filled": -5.33, "lowest_empty": -4.47}}, "dipole_e_Å": -0.24}, {"state": "the leaving gas", "is": "a molecule of HCl", "lengths_Å": {"Cl146–H145": 1.28}, "stiff_vibrations_per_cm": [2972], "bonded_neighbours_Å": {"H145": "Cl146 1.28", "Cl146": "H145 1.28"}, "loewdin_charges_e": {"H145": 0.28, "Cl146": -0.19, "mean of all atoms": 0.05}, "homo_lumo_gap_eV": {"r²SCAN+rVV10": 7.77, "HSE06-D3(BJ)": 8.28}}]}, "structures": {"about": "Positions in Å of the reacting groups and the atoms that hold them, with the vacuum along +z. The slab is periodic in its plane, so two bonded atoms may be printed a cell apart. The minima and saddles are r²SCAN+rVV10's.", "the path's start": "Si11 8.51 7.86 15.07; Si12 10.90 7.76 15.01; Ga23 7.59 5.98 13.94; Si24 11.48 5.82 13.80; Si27 7.81 9.68 13.75; Si28 11.44 9.69 13.79; H145 11.44 7.75 16.40; Cl146 7.83 8.04 17.04", "the surface after the step": "Si11 8.66 7.59 14.54; Si12 10.95 7.69 14.86; Ga23 7.56 5.64 13.95; Si24 11.49 5.66 13.83; Si27 7.79 9.59 13.73; Si28 11.47 9.70 13.78"}, "notes_on_the_results": {"doubts": ["Another proposed path, which might be lower, came to nothing in DFT. The path has a hump, at which no saddle was found."]}, "run_times": ["relaxations with the learned potential PET-MAD and D3(BJ) (146 atoms): 68 s on 8 vCPUs (AMD EPYC).", "r²SCAN+rVV10 relaxation in our DFT code, with the learned potential PET-MAD choosing the steps, 7 runs (144 to 146 atoms): 302 to 642 s each on 16 vCPUs (AMD EPYC, Intel Xeon).", "r²SCAN+rVV10 single point in our DFT code, with a search for lower electronic states, 9 runs (144 to 146 atoms): 115 to 216 s each on 16 vCPUs (AMD EPYC).", "search for the step's paths with the learned potential PET-MAD and D3(BJ) (146 atoms): 3,587 s on 16 vCPUs (AMD EPYC).", "r²SCAN+rVV10 search for saddles and their ends in our DFT code, with the learned potential PET-MAD choosing the steps (146 atoms): 25,217 s on 16 vCPUs (AMD EPYC).", "r²SCAN+rVV10 relaxation of a molecule in our DFT code, with the learned potential PET-MAD choosing the steps (2 atoms): 20 s on 8 vCPUs (Intel Xeon).", "r²SCAN+rVV10 single point of a molecule in our DFT code, with a search for lower electronic states (2 atoms): 23 s on 8 vCPUs (Intel Xeon).", "rev-vdW-DF2 single point of a molecule in our DFT code, with a search for lower electronic states (2 atoms): 15 s on 8 vCPUs (AMD EPYC).", "RPBE single point of a molecule in our DFT code, with a search for lower electronic states (2 atoms): 8 s on 8 vCPUs (AMD EPYC).", "HSE06-D3(BJ) single point of a molecule in our DFT code, with a search for lower electronic states (2 atoms): 15 s on 8 vCPUs (AMD EPYC).", "rev-vdW-DF2 single point in our DFT code, with a search for lower electronic states, 2 runs (144 to 146 atoms): 88 to 162 s each on 16 vCPUs (AMD EPYC, Intel Xeon).", "RPBE single point in our DFT code, with a search for lower electronic states, 2 runs (144 to 146 atoms): 60 to 118 s each on 16 vCPUs (AMD EPYC).", "HSE06-D3(BJ) single point in our DFT code, with a search for lower electronic states, 2 runs (144 to 146 atoms): 18 to 19 s each on one H200.", "r²SCAN+rVV10 force constants by finite differences in our DFT code, 2 runs (144 to 146 atoms): 767 to 1,893 s each on 16 vCPUs (AMD EPYC, Intel Xeon).", "r²SCAN+rVV10 force constants by finite differences in our DFT code (2 atoms): 28 s on 8 vCPUs (AMD EPYC)."]}